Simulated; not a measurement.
{"formula": "CsLaGeSe4", "space_group": "P2_1", "property": "band gap", "method": {"name": "HSE06, without phonons or spin–orbit coupling, but for the values that name the coupling", "program": "dft", "known_error": "In our tests on 150 semiconductors to which it gave 1 to 4 eV, HSE06 missed the measured gap by 0.3 eV on average, and was up to about 1 eV too narrow in ionic ones."}, "notes": ["In our tests on 16 gaps under 4 eV, HSE06 with the coupling was 0.2 eV narrower than measured on average, and it can be 1 eV narrower in an ionic crystal.", "Coordinates of k are in the reciprocal axes of the conventional cell."], "structure": {"cell": {"a": 6.832, "b": 7.13, "c": 9.756, "beta": 109.78}, "sites": [["Cs", "2a", 0.2409, 0, 0.4368], ["La", "2a", 0.2668, 0.982, 0.9499], ["Ge", "2a", 0.2972, 0.5133, 0.177], ["Se", "2a", 0.0845, 0.5603, 0.9327], ["Se", "2a", 0.1038, 0.509, 0.3329], ["Se", "2a", 0.4567, 0.2586, 0.7806], ["Se", "2a", 0.5025, 0.2406, 0.207]], "relaxed_in": "r²SCAN+rVV10", "starting_structure": "a calculated one from the Open Quantum Materials Database"}, "values": {"band_gap_eV": 2.57, "gap_type": "indirect", "valence_top_at": "Γ", "conduction_bottom_at": "zone-boundary point k = (0.5, 0, 0)", "least_direct_gap_eV": 2.71, "least_direct_gap_at": "zone-boundary point k = (0, 0, 0.5)", "band_gap_with_spin_orbit_eV": 2.5}, "ground_state": {"method": "r²SCAN+rVV10", "program": "dft", "energy_above_hull_meV_per_atom": 0, "band_gap_eV": 2.05, "magnetic_order": "none"}, "notes_on_the_results": {"notes": ["The gap with spin–orbit coupling is HSE06's, less the 0.07 eV that the coupling takes from the gap in r²SCAN on this structure."]}, "run_times": {"this_property": ["HSE06 single point with band energies (14 atoms, 24 k-points, bands at 3 k-points): 50 s on 16 vCPUs (Intel Xeon).", "r²SCAN single point (14 atoms, 24 k-points): 26 s on 4 vCPUs (Intel Xeon).", "r²SCAN single point (14 atoms, 90 k-points): 19 s on 16 vCPUs (Intel Xeon).", "r²SCAN single point with band energies (14 atoms, 24 k-points, bands at 75 k-points): 23 s on 16 vCPUs (Intel Xeon).", "r²SCAN single point with band energies (14 atoms, 24 k-points, bands at 26 k-points): 59 s on 4 vCPUs (Intel Xeon).", "r²SCAN+SOC single point with band energies (14 atoms, 24 k-points, with a search for the band edges over many further k-points): 2.1 min on 16 vCPUs (Intel Xeon).", "Together these used 64 vCPU-minutes.", "Of these, the runs added for a study of the band edges with spin–orbit coupling (methods run: r²SCAN, r²SCAN+SOC) used 50 vCPU-minutes.", "A calculation may also rest on runs that weren't added for it."]}}